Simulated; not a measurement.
{"step": "AlH(CH3)2* → AlH(CH3)* + CH3*", "covered_by": "Al*, 23 in the cell, or 15.7 a nm²", "face": "θ-CuAl₂(001)", "about": "Part of a network of reactions for the thermal atomic layer deposition of CuAl2 on itself. The slab was cut from the crystal at rev-vdW-DF2's lattice (a = 6.044, c = 4.870 Å), and is 7.1 Å thick, with its lowest 55% of atoms held and Al outermost. In rev-vdW-DF2 it had the lowest surface energy of 29 endings of 9 low-index faces that aren't polar, each in its smallest cell, at chemical potentials midway between those of the film's equilibria with its two neighbouring solids. In rev-vdW-DF2's tests of this slab with Cl, CO and an adatom, a finer k-mesh than the energies' moved an energy of adsorption by up to 0.07 eV (5.8%), a wider cell (where the site was the same) by 0.02 eV (1.8%), and more held layers by 0.10 eV (8.0%), where the percentages are of those energies' mean size. The film is taken to be this form of the crystal, though it may grow in another, or be amorphous.", "method": "Plane-wave PAW DFT in our DFT code. rev-vdW-DF2 made the structures and vibrations, from starts that learned potentials proposed, and r²SCAN+rVV10, optB88-vdW and RPBE are single points on those structures. optB88-vdW is close kin to rev-vdW-DF2, so their agreement shows little. RPBE has no dispersion, so it binds large fragments too weakly, to the slab and to each other. A star marks what is adsorbed. Energies are electronic, with no zero-point energy unless they say so. PET-MAD ran with D3 dispersion. The slab is Al64Cu24, with its lowest 48 atoms held, in a cell of 1.46 nm² by 27.5 Å, with a dipole correction. Its k-mesh is 3×3 for structures and 3×3 for energies, which are extrapolated from a Gaussian smearing of 0.2 eV. Each energy had a search for lower electronic states. rev-vdW-DF2's also tested for a magnet, and the other methods have spin only where it found one. In a bond or a structure the slab's atoms are marked (s) and the layer's (l), and z is from the slab's highest atom under the layer alone. Atoms count as bonded within 1.22 times the sum of their covalent radii plus 0.1 Å, and hollows of different stacking aren't told apart. Wavenumbers are with the slab held still, so by the reduced mass the stretch of a bond to one of its atoms is too low, by up to about half where that atom is much the lighter. The layer is held still too, so the stretch of a heavy atom's bond to one of its light atoms can be several times too low. The layer serves as the surface. Its atoms stay near their places in the lowest arrangement found in which all touch the slab, and none of the slab's moves by over about 1.8 Å. Each energy is taken against that layer alone. Whatever the equation names is added to the whole layer. Whether such a layer would form, or last at a process's temperature, isn't tested here. Each reactant and product is at its lowest found, in a cell of its own with the whole layer.", "the_layer_alone_in_rev-vdW-DF2": {"copies_by_their_bonds": {"Al to 4 Al and 1 Cu": 7, "Al to 1 Al": 6, "Al to 2 Al": 5, "Al to 3 Al": 3, "no bond to the slab": 2}, "contacts_of_bonding_length_between_copies": {"Al–Al": 59}}, "search": "The learned potential PET-MAD began 18 scans and 40 guesses with the bonds half made, and refined the lowest. DFT tried 3 of its lowest paths, and a lower one may exist. Moves between sites are taken to be faster than the step.", "known_errors": ["Against 15 barriers of small molecules on Ru, Rh, Ir and NiAl, derived from measurements (three are those of functionals that match molecular beams, one of them RPBE), the mean absolute error was 0.41 eV (46% of the mean size) in rev-vdW-DF2, 0.50 (55%) in r²SCAN+rVV10, 0.35 (39%) in optB88-vdW and 0.16 (18%) in RPBE. On average rev-vdW-DF2 put the 7 from the gas 0.56 eV (77%) too low, the 5 splittings on the surface 0.29 eV (31%) too low and the 3 recombinations 0.28 eV (22%) too high. In rev-vdW-DF2, 29 differences between them of over 0.2 eV (0.87 on average) were 58% off, and 86% had the right sign. So rev-vdW-DF2 missed our pass mark (0.2 eV and 25%, with differences under 50% off and 85% right in sign). RPBE met it. Trends between faces are barely tested. No measured case had a halogen, a precursor or a large ligand, or was on Mo or a silicide.", "In all 26 whole reactions that were checked against tabulated enthalpies (of metal halides, carbonyls and RuO₄), all four methods put the way from the gaseous precursor to the film too far uphill, by a mean 1.6 to 1.9 eV a molecule (47% to 57% of the mean size). Their spread doesn't show this error, and how it's shared among the steps is unknown.", "That check is of clean faces. Among spectators only two values were checked, water's binding among O on Ru and CO's barrier to burning among O on Rh (with 0.44 of a layer, against the measured 0.5), and the mean absolute error was 0.18 eV (20% of the mean size) in rev-vdW-DF2, 0.33 (37%) in r²SCAN+rVV10, 0.18 (21%) in optB88-vdW and 0.27 (30%) in RPBE. These are too few for a pass.", "A lower arrangement may exist. A fragment that is no step's reactant has seldom had such a start.", "Of 161 random states and tops on covered faces, a search twice as long from another seed found one lower by over 0.1 eV for 29 (18%), by 1.12 eV at most, and only a higher one for 25. It found one for 1 of the 2 that had none.", "In 14 random cases with no spin in the narrower cells, VASP's r²SCAN+rVV10 gave the saddles' heights over their two ends within 0.008 eV of this program's on average (1.0% of their mean size), and 0.04 eV at worst."], "outcome": "The top is a saddle that was converged on DFT's forces, with a negative curvature along its mode. DFT relaxations from its two sides gave the structures before and after it. Those could stop at 0.05 eV/Å, so either may be a shelf and no true minimum.", "top_above_the_reactants_eV": {"covered": {"rev-vdW-DF2": 0.37, "r²SCAN+rVV10": 0.35, "optB88-vdW": 0.44, "RPBE": 0.3, "range": "0.14 eV, 38% of their mean size (0.09 eV without RPBE)"}, "clean": {"rev-vdW-DF2": 0.17, "r²SCAN+rVV10": 0.1, "optB88-vdW": 0.22, "RPBE": 0.28}}, "top_above_the_free_molecule_eV": {"covered": {"rev-vdW-DF2": -1.01, "r²SCAN+rVV10": -1.25, "optB88-vdW": -0.98, "RPBE": -0.4, "range": "0.85 eV, 93% of their mean size (0.27 eV without RPBE)", "signs": "agree"}, "clean": {"rev-vdW-DF2": -1.36, "r²SCAN+rVV10": -1.61, "optB88-vdW": -1.34, "RPBE": -0.69}}, "top_above_the_products_eV": {"covered": {"rev-vdW-DF2": 0.52, "r²SCAN+rVV10": 0.54, "optB88-vdW": 0.53, "RPBE": 0.7, "range": "0.18 eV, 31% of their mean size (0.02 eV without RPBE)"}, "clean": {"rev-vdW-DF2": 0.24, "r²SCAN+rVV10": 0.07, "optB88-vdW": 0.37, "RPBE": 0.47}}, "reaction_energy_eV": {"covered": {"rev-vdW-DF2": -0.15, "r²SCAN+rVV10": -0.19, "optB88-vdW": -0.09, "RPBE": -0.39, "range": "0.30 eV, 146% of their mean size (0.10 eV without RPBE)", "signs": "agree"}, "clean": {"rev-vdW-DF2": -0.07, "r²SCAN+rVV10": 0.03, "optB88-vdW": -0.15, "RPBE": -0.19}}, "rise_of_the_top_from_the_clean_face_eV": {"rev-vdW-DF2": 0.35, "r²SCAN+rVV10": 0.36, "optB88-vdW": 0.37, "RPBE": 0.29, "range": "0.08 eV, 23% of their mean size (0.02 eV without RPBE)", "signs": "agree"}, "rates": {"about": "By transition-state theory, at kT/h over the highest in free energy of the top and the two sides, with no tunnelling, diffusion or count of equivalent paths. Where two fragments meet, a constant is per site, and is to be multiplied by both coverages. The adsorbate's atoms vibrate harmonically on a rigid slab, with imaginary modes and those under 50 cm⁻¹ raised to that, which understates the entropy of what is loosely bound. They leave out the layer's own vibrations and the entropy of its arrangements.", "°C": [200, 300, 400], "forward": {"rev-vdW-DF2_zero_point_change_to_the_top_eV": -0.02, "rev-vdW-DF2_prefactor_over_the_top_at_300_°C_per_s": "1.0e+12", "log10_rate_constant_per_s": {"rev-vdW-DF2": [8.2, 8.9, 9.4], "r²SCAN+rVV10": [8.5, 9.1, 9.5], "optB88-vdW": [7.6, 8.3, 8.9], "RPBE": [9.0, 9.5, 9.9], "range": [1.4, 1.2, 1.0], "range_without_RPBE": [0.9, 0.8, 0.6]}}, "backward": {"rev-vdW-DF2_zero_point_change_to_the_top_eV": 0.0, "rev-vdW-DF2_prefactor_over_the_top_at_300_°C_per_s": "6.4e+11", "log10_rate_constant_per_s": {"rev-vdW-DF2": [6.3, 7.2, 7.9], "r²SCAN+rVV10": [6.1, 7.1, 7.8], "optB88-vdW": [6.2, 7.1, 7.8], "RPBE": [4.4, 5.7, 6.6], "range": [1.9, 1.5, 1.3], "range_without_RPBE": [0.2, 0.1, 0.1]}}, "from_the_gas": {"about": "Of an ideal gas that is trapped at every collision, and then either leaves or takes this step, on 15 sites a nm².", "collisions_per_site_and_s_at_10_Pa": [11000.0, 9600.0, 8900.0], "log10_chance_per_collision": {"rev-vdW-DF2": [0.0, 0.0, 0.0], "r²SCAN+rVV10": [0.0, 0.0, 0.0], "optB88-vdW": [0.0, 0.0, 0.0], "RPBE": [-1.4, -2.0, -2.3], "range": [1.4, 2.0, 2.3], "range_without_RPBE": [0.0, 0.0, 0.0]}}}, "in_rev-vdW-DF2": {"apart": {"AlH(CH3)2*": "Al to 2 Al; H to 1 Al", "AlH(CH3)*": "Al to 4 Al; H to 1 Al", "CH3*": "C to 1 Al"}, "along_the_path": {"before": {"eV_against_the_top_on_the_structures_mesh": -0.28, "parting_Al1–C2_Å": 1.98, "bonded": "Al to 2 Al; H to 1 Al"}, "top": {"eV_against_the_top_on_the_structures_mesh": 0.0, "parting_Al1–C2_Å": 2.55, "bonded": "Al to 3 Al; C to 1 Al; H to 1 Al"}, "after": {"eV_against_the_top_on_the_structures_mesh": -0.29, "parting_Al1–C2_Å": 3.94, "bonded": "Al to 3 Al; C to 1 Al; H to 1 Al"}}, "at_the_top": {"bonds_to_the_slab_Å": {"Al1–Al(l)": [2.58, 2.81, 2.88], "C2–Al(l)": [2.06], "H10–Al(l)": [1.81]}, "own_bonds_Å": {"Al1–C2": 2.55, "Al1–C6": 1.96, "Al1–H10": 1.75}, "bader_charge_e": -1.14, "bader_charges_e": {"Al1": 1.16, "C2": -0.81, "C6": -0.71}, "work_function_eV": {"the_layer_alone": 4.32, "with_it": 4.11}, "wavenumbers_cm-1": "131i 56 81 93 113 151 162 198 225 404 484 521 619 621 638 655 1118 1169 1170 1226 1377 1391 1396 1405 2894 2934 2944 2997 3017 3019", "structure_Å": "Al1 0.00 0.00 4.63; C2 0.34 -2.50 4.99; H3 1.33 -2.26 5.40; H4 -0.44 -2.19 5.71; H5 0.27 -3.61 5.00; C6 0.49 0.52 6.46; H7 0.02 1.48 6.71; H8 1.58 0.64 6.55; H9 0.16 -0.23 7.19; H10 -1.74 -0.02 4.44; Al(l) 0.07 -2.34 2.95; Al(l) 0.83 0.34 2.21; Al(l) -1.99 -0.39 2.68"}}, "run_times": ["a search for a fragment's layers with the learned potential PET-MAD (116 atoms): 3,541 s on 16 vCPUs (AMD EPYC).", "anneals by molecular dynamics, and relaxations with a learned potential, and not DFT (111 atoms): 121 s on one shared H100.", "relaxations with a learned potential, and not DFT (111 atoms): 2 s on one shared H100.", "rev-vdW-DF2 relaxation of a slab in our DFT code, 8 runs (111 atoms): 81 to 327 s each on 16 vCPUs (AMD EPYC, Intel Xeon).", "rev-vdW-DF2 single point on a slab in our DFT code, with a search for lower electronic states, 4 runs (111 to 121 atoms): 62 to 642 s each on 16 vCPUs (AMD EPYC, Intel Xeon).", "a search for a fragment's poses with the learned potential PET-MAD (121 atoms): 1,161 s on 16 vCPUs (AMD EPYC).", "a search for a step's saddles with the learned potential PET-MAD (121 atoms): 1,992 s on 16 vCPUs (AMD EPYC).", "rev-vdW-DF2 search for a saddle and its ends in our DFT code, with the learned potential PET-MAD choosing the steps (121 atoms): 3,227 s on 16 vCPUs (AMD EPYC).", "r²SCAN+rVV10 single point on a slab in our DFT code, with a search for lower electronic states, 2 runs (111 to 121 atoms): 134 to 296 s each on 16 vCPUs (AMD EPYC).", "optB88-vdW single point on a slab in our DFT code, with a search for lower electronic states, 2 runs (111 to 121 atoms): 56 to 140 s each on 16 vCPUs (AMD EPYC, Intel Xeon).", "RPBE single point on a slab in our DFT code, with a search for lower electronic states, 2 runs (111 to 121 atoms): 63 to 89 s each on 16 vCPUs (Intel Xeon).", "rev-vdW-DF2 force constants of an adsorbate by finite differences in our DFT code, 2 runs (121 atoms): 1,293 to 2,021 s each on 16 vCPUs (AMD EPYC, Intel Xeon)."]}